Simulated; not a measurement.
{"formula": "ZrWAl", "space_group": "Imma", "property": "optical response and colour of a metal", "method": {"name": "r²SCAN", "program": "dft", "known_error": "In our tests on 21 metals, its reflectance near 633 nm missed the measured one by 4 percentage points in the median, but by 19 to 28 in copper, TiN and AuAl₂, and in an earlier test by 38 in VN."}, "notes": ["The spectrum is that of independent particles, without local fields or spin–orbit coupling. The free electrons' damping isn't calculated, but taken as 0.1 eV. The transitions between bands are smeared by 0.1 eV, and their lifetimes, which would smooth peaks and dips, are left out.", "A reflectance is a flat surface's at normal incidence, and the colour is that of its mirror reflection in daylight. They and ε are means over polarisations. The film is free-standing and has that mean ε, and the sunlight is AM1.5G. The sphere is far smaller than the wavelength, and a value for a range is a mean over photon energy.", "The lowest plasmon is taken as the first energy at which ε₁ rises through zero with an ε₂ under 2, or under 5 if that zero is sharp. The strongest peak of energy loss can lie far higher. Over 8 eV ε₁ often grazes zero, so the plasmon can be many eV wide, and another zero could have counted. Its energy hasn't been tested against measurement."], "values": {"unscreened_plasma_energy_of_free_electrons_eV": 4.06, "least_unscreened_plasma_energy_over_polarisations_eV": 3.9, "polarisation_of_plasmon_and_onset": "none, as they are those of the mean ε", "lowest_plasmon_eV": 18.4, "interband_onset_eV": null, "reflectance_percent": {"450 nm": 51, "550 nm": 57, "633 nm": 60, "650 nm": 60}, "permittivity_at_633_nm": {"ε1": -4.5, "ε2": 24}, "interband_ε2": {"0.5 eV": 57, "0.75 eV": 37, "1 eV": 40, "1.25 eV": 40, "1.5 eV": 32, "2 eV": 23, "3 eV": 14, "5 eV": 8.0}, "plasmonic_quality_−ε1/ε2_at_633_nm": 0.19, "colour_CIELAB": {"L*": 80, "a*": 0, "b*": 5, "C*": 5}, "sunlight_absorbed_by_an_opaque_piece_percent": 40, "daylight_through_a_10_nm_film_percent": 22, "width_of_hyperbolic_range_eV": 0.0, "absorption_of_a_small_sphere_in_water_um2_per_um3": {"400 to 700 nm": 15, "700 to 1350 nm": 4.1}, "mean_interband_ε2_from_800_to_2500_nm": 39}, "structure": {"cell": {"a": 5.294, "b": 5.349, "c": 7.611}, "sites": [["Zr", "4e", 0, 0.25, 0.6193], ["W", "4c", 0.25, 0.25, 0.25], ["Al", "4a", 0, 0, 0]], "relaxed_in": "r²SCAN", "starting_structure": "a calculated one from the Alexandria database"}, "ground_state": {"method": "r²SCAN", "program": "dft", "energy_above_hull_meV_per_atom": 83, "magnetic_order": "none"}, "notes_on_the_results": {"notes": ["The free electrons' plasma energy is 4.06 eV (4.1 along a, 3.9 along b and 4.2 along c). The mean ε₁ first rises through zero at 0.83 eV, but with an ε₂ of 40 that is too damped to count as a plasmon. The lowest zero that is sharp, or has little loss, is the plasmon at 18.40 eV.", "The mean ε₂ of the transitions between bands is already over 1 at 0.3 eV, the lowest energy that is looked at, so no onset is given. A clear window, in which it stays under 1 just above the plasmon, is looked for only where the plasmon lies under 5 eV.", "At 633 nm, depending on the polarisation, it reflects 57% along a, 59% along b and 64% along c, a contrast of 8 points by the unrounded values.", "The absorption of a small sphere of it in water has no strong, clear peak between 0.5 and 5 eV, but rises to 68 μm² per μm³ by 5 eV. The sphere's plasmon needs ε₁ near −3.5 and a small ε₂.", "From 2.33 eV to 4.14 eV, ε₁ is negative for one polarisation and positive for another, and that is the widest of several such stretches. But to count as hyperbolic it has to be larger in size than ε₂ in both, and no such range is 0.05 eV wide. Within that stretch it comes nearest at 3.72 eV, where ε is 2.4 + 14i along a, −0.57 + 11i along b and −3.5 + 13i along c."]}, "run_times": {"this_property": ["r²SCAN single point with independent-particle optics (6 atoms, 8×8×8 k-mesh, 83 bands, k·p interpolation between the k-points): 71 s on 4 vCPUs (Intel Xeon)."]}}